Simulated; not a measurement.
{"formula": "RuCuGa2", "space_group": "P4/mmm", "property": "optical response and colour of a metal", "method": {"name": "r²SCAN", "program": "dft", "known_error": "In our tests on 21 metals, its reflectance near 633 nm missed the measured one by 4 percentage points in the median, but by 19 to 28 in copper, TiN and AuAl₂, and in an earlier test by 38 in VN."}, "notes": ["The spectrum is that of independent particles, without local fields or spin–orbit coupling. The free electrons' damping isn't calculated, but taken as 0.1 eV. The transitions between bands are smeared by 0.1 eV, and their lifetimes, which would smooth peaks and dips, are left out.", "A reflectance is a flat surface's at normal incidence, and the colour is that of its mirror reflection in daylight. They and ε are means over polarisations. The film is free-standing and has that mean ε, and the sunlight is AM1.5G. The sphere is far smaller than the wavelength, and a value for a range is a mean over photon energy. The dip is the lowest clear local minimum from 390 to 750 nm, and its place is only rough.", "r²SCAN puts the filled d bands of Cu too high, so any transitions from them begin too low, in a true metal by some tenths of an eV.", "The lowest plasmon is taken as the first energy at which ε₁ rises through zero with an ε₂ under 2, or under 5 if that zero is sharp. The strongest peak of energy loss can lie far higher. Over 8 eV ε₁ often grazes zero, so the plasmon can be many eV wide, and another zero could have counted. Its energy hasn't been tested against measurement."], "values": {"unscreened_plasma_energy_of_free_electrons_eV": 5.25, "least_unscreened_plasma_energy_over_polarisations_eV": 4.49, "polarisation_of_plasmon_and_onset": "across c", "lowest_plasmon_eV": 18.06, "interband_onset_eV": null, "reflectance_percent": {"450 nm": 43, "550 nm": 48, "633 nm": 54, "650 nm": 55}, "permittivity_at_633_nm": {"ε1": -1.0, "ε2": 18}, "dip_in_reflectance": {"wavelength_nm": 460, "reflectance_percent": 43}, "interband_ε2": {"0.5 eV": 9.6, "0.75 eV": 18, "1 eV": 16, "1.25 eV": 19, "1.5 eV": 31, "2 eV": 17, "3 eV": 17, "5 eV": 11}, "plasmonic_quality_−ε1/ε2_at_633_nm": 0.06, "colour_CIELAB": {"L*": 75, "a*": 5, "b*": 5, "C*": 7}, "sunlight_absorbed_by_an_opaque_piece_percent": 46, "daylight_through_a_10_nm_film_percent": 29, "width_of_hyperbolic_range_eV": 0.0, "absorption_of_a_small_sphere_in_water_um2_per_um3": {"400 to 700 nm": 14, "700 to 1350 nm": 5.5}, "mean_interband_ε2_from_800_to_2500_nm": 19}, "structure": {"cell": {"a": 3.11, "c": 5.539}, "sites": [["Ru", "1a", 0, 0, 0], ["Cu", "1b", 0, 0, 0.5], ["Ga", "2h", 0.5, 0.5, 0.248]], "relaxed_in": "r²SCAN", "starting_structure": "a calculated one from the Alexandria database"}, "ground_state": {"method": "r²SCAN", "program": "dft", "energy_above_hull_meV_per_atom": 102, "magnetic_order": "none"}, "notes_on_the_results": {"notes": ["The free electrons' plasma energy is 5.25 eV (5.6 across c and 4.5 along c). The plasmon is given for light polarised across c, where the crystal conducts best. That polarisation's ε₁ first rises through zero at 1.04 eV, but with an ε₂ of 16 that is too damped to count as a plasmon. The lowest zero that is sharp, or has little loss, is the plasmon at 18.06 eV.", "Up to 8 eV, the mean ε₂ of the transitions between bands has local peaks of 31 at 1.6 eV and 17 at 3.1 eV. For light polarised across c, the ε₂ of the transitions between bands is already over 1 at 0.3 eV, the lowest energy that is looked at, so no onset is given. A clear window, in which it stays under 1 just above the plasmon, is looked for only where the plasmon lies under 5 eV.", "At 633 nm, by axis, ε is −5.7 + 19i across c and 8.3 + 15i along c. Depending on the polarisation, it reflects 60% across c and 43% along c, a contrast of 16 points by the unrounded values.", "The absorption of a small sphere of it in water has no strong, clear peak between 0.5 and 5 eV, but rises to 40 μm² per μm³ by 5 eV. The sphere's plasmon needs ε₁ near −3.5 and a small ε₂.", "From 1.63 eV to 2.31 eV, ε₁ is negative for one polarisation and positive for another, and that is the widest of several such stretches. But to count as hyperbolic it has to be larger in size than ε₂ in both, and no such range is 0.05 eV wide. Within that stretch it comes nearest at 1.88 eV, where ε is −7.0 + 23i across c and 6.7 + 13i along c."]}, "run_times": {"this_property": ["r²SCAN single point with independent-particle optics (4 atoms, 1,152 k-points, 54 bands, k·p interpolation between the k-points): 70 s on 4 vCPUs (Intel Xeon)."]}}